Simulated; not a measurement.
{"formula": "ZrW6Mo5", "space_group": "Immm", "property": "plasma frequency and Fermi velocity", "method": {"name": "r²SCAN", "program": "The DFT code and BoltzTraP2 26.3.1", "known_error": "In our tests on 28 metals, its plasma frequencies missed the measured ones by 13% in the median and were mostly too high, most of all in the magnets Fe and FeSn, at 1.7 and 2.6 times the measured."}, "notes": ["BoltzTraP2 interpolated the bands from 3306 irreducible k-points. The sums over the Fermi surface are at 300 K, without spin–orbit coupling. The plasma frequency is Drude's, unscreened. All electrons are taken to have one mean free path λ, which isn't calculated. Correlations that make electrons heavier are left out."], "values": {"plasma_frequency_eV": 5.89, "rms_fermi_velocity_1e5_m_per_s": 7.15, "resistivity_times_mean_free_path_1e-16_ohm_m2": 10.9, "lowest_plasma_frequency_eV": 5.66, "highest_plasma_frequency_eV": 6.02, "resistivity_times_mean_free_path_along_best_axis_1e-16_ohm_m2": 10.4, "resistivity_times_mean_free_path_along_worst_axis_1e-16_ohm_m2": 11.7}, "structure": {"cell": {"a": 4.503, "b": 6.375, "c": 13.502}, "sites": [["Zr", "2a", 0, 0, 0], ["W", "4h", 0, 0.2432, 0.5], ["W", "8l", 0, 0.2534, 0.1696], ["Mo", "2d", 0.5, 0, 0.5], ["Mo", "4i", 0, 0, 0.3335], ["Mo", "4j", 0.5, 0, 0.1682]], "relaxed_in": "r²SCAN", "starting_structure": "a calculated one from the Alexandria database"}, "ground_state": {"method": "r²SCAN", "program": "dft", "energy_above_hull_meV_per_atom": 66, "magnetic_order": "none"}, "notes_on_the_results": {"notes": ["The plasma frequency is 6.02 eV along b, 6.00 along a and 5.66 along c, with a root mean square of 5.89. On their own k-mesh, these sums have 0.42 states per eV and atom at the Fermi level.", "The resistivity times λ is 10.4 × 10⁻¹⁶ Ω m² along b, 10.8 along a and 11.7 along c, with a harmonic mean of 10.9."]}, "run_times": {"this_property": ["r²SCAN single point with band energies, 13 runs (12 atoms, 240 k-points): from 15 s (bands at 454 k-points) to 42 s (bands at 827 k-points) on 16 vCPUs, summing to 4.3 min.", "BoltzTraP2, band interpolation and Boltzmann transport, 4 runs (12 atoms): from 8 s (9 bands, 77 irreducible k-points) to 17 s (10 bands, 1,178 irreducible k-points) on 4 vCPUs (AMD EPYC), summing to 51 s.", "BoltzTraP2, band interpolation and Boltzmann transport (12 atoms, 10 bands, 3,306 irreducible k-points): 40 s on 32 vCPUs (AMD EPYC).", "Together these used 94 vCPU-minutes."]}}